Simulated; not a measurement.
{"formula": "KTaOBr4", "space_group": "C2", "property": "one free layer's structure and bands, and the energy to peel it off the crystal", "method": {"name": "r²SCAN+rVV10, with HSE06 for the gap that is marked so", "program": "dft", "known_error": "In our tests its exfoliation energies lay within the wide scatter of measurements for three crystals and 35% under the one measurement for a fourth, the gaps of 11 monolayers were on average a fifth narrower than tunnelling spectra give on a substrate (which itself narrows them), and the ionisation energies of three dichalcogenides were within 0.15 eV of the usual values on a substrate, so that with the narrow gaps their affinities came out 0.4 to 0.6 eV too large, while wide-gap BN's ionisation energy was 1.5 eV too small. Those tests were all without HSE06."}, "notes": ["The layer's other figures leave out spin–orbit coupling.", "The shortest contact between the crystal's layers is Br–Br.", "The layer was relaxed with about 14 Å of vacuum between its images, keeping its symmetry, and wasn't tested for distortions or unstable vibrations. Its cell is converged to about 0.3% by its stress, with any steps made between relaxations in fixed cells.", "The space group and the ground state are the bulk crystal's, as are the sizes of the errors in the later notes, though their warnings about the method hold for the layer too.", "The remaining notes are on the crystal's structure and ground state.", "The gap of a halide in r²SCAN+rVV10 is typically 25 to 35% too narrow, by our tests.", "With spin–orbit coupling a gap in r²SCAN+rVV10 is usually too narrow, so it needn't be nearer the real one than the gap without."], "caution": "Some of these results are doubtful; see the notes after them.", "structure": {"free_layer": {"layer_group_in_its_standard_setting": "pm2m", "cell": {"a": 3.901, "b": 7.558, "gamma": 90.0}, "columns": ["element", "x", "y", "height_Å"], "atoms": [["K", 0.0027, 0.0, 0.0], ["Ta", 0.4675, 0.5, 0.0], ["O", 0.9976, 0.5, 0.0], ["Br", 0.5049, 0.2635, -1.809], ["Br", 0.5049, 0.7365, -1.809], ["Br", 0.5049, 0.2635, 1.809], ["Br", 0.5049, 0.7365, 1.809]], "relaxed_in": "r²SCAN+rVV10"}, "bulk_crystal": {"cell": {"a": 13.283, "b": 3.901, "c": 7.558, "beta": 107.04}, "sites": [["K", "2a", 0, 0, 0], ["Ta", "2b", 0, 0.535, 0.5], ["O", "2b", 0, 0.0052, 0.5], ["Br", "4c", 0.1403, 0.4974, 0.3332], ["Br", "4c", 0.1439, 0.498, 0.8092]], "relaxed_in": "r²SCAN+rVV10", "starting_structure": "a calculated one, made by putting other elements into a structure from the Materials Project or the Crystallography Open Database and relaxing it with the learned potential PET-OMat"}}, "values": {"exfoliation_energy_meV_per_Å2": 13.9, "exfoliation_energy_meV_per_atom": 58, "layer_band_gap_eV": 2.51, "layer_gap_is_direct": true, "layer_valence_top_at": "Γ", "layer_conduction_bottom_at": "Γ", "layer_band_gap_hse06_eV": 3.25, "layer_band_gap_with_spin_orbit_eV": 2.45, "layer_ionisation_energy_eV": 7.38, "layer_electron_affinity_eV": 4.88, "layer_magnetic_order": "none", "layer_thickness_between_outermost_nuclei_Å": 3.62, "layer_strain_when_freed_percent": 0.0, "layer_spacing_in_the_crystal_Å": 6.35, "shortest_contact_between_layers_Å": 3.79}, "ground_state": {"method": "r²SCAN+rVV10", "program": "dft", "energy_above_hull_meV_per_atom": 0, "magnetic_order": "none"}, "notes_on_the_results": {"notes": ["Where the edges lie is less sure than the gap, since other valleys may come close.", "In HSE06, by the DFT code, at the same positions and without spin–orbit coupling, the layer's gap is 3.25 eV, direct or nearly so. The crystal's gap in HSE06 is 3.24 eV.", "In the DFT code's r²SCAN+rVV10, the layer's gap is 2.45 eV with spin–orbit coupling and 2.51 eV without."]}, "run_times": {"this_property": ["r²SCAN+rVV10 single point, 6 runs (7 atoms): from 6 s (12 k-points, cell with vacuum) to 14 s (90 k-points) on 4 vCPUs (AMD EPYC), summing to 53 s.", "r²SCAN+rVV10 relaxation in a fixed cell, 3 runs (7 atoms, 18 k-points, cell with vacuum): from 10 s (4 steps) to 15 s (7 steps) on 4 vCPUs (AMD EPYC), summing to 38 s.", "r²SCAN+rVV10 single point with band energies, 2 runs (7 atoms, 18 k-points, bands at 45 k-points, cell with vacuum): 12 to 14 s each on 16 vCPUs.", "r²SCAN+rVV10 single point with band energies, 2 runs (7 atoms, 18 k-points, bands at 18 k-points, cell with vacuum): 11 to 14 s each on 4 vCPUs (AMD EPYC).", "HSE06 single point with band energies (7 atoms, 24 k-points, bands at 2 k-points, cell with vacuum): 17 s on 32 vCPUs (AMD EPYC).", "HSE06 single point with band energies (7 atoms, 60 k-points, bands at 2 k-points): 13 s on 16 vCPUs (AMD EPYC).", "r²SCAN+rVV10+SOC single point with band energies (7 atoms, 12 k-points, bands at 13 k-points, cell with vacuum): 11 s on 16 vCPUs (AMD EPYC).", "Together these used 30 vCPU-minutes."]}}